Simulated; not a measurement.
{"formula": "NbRhIrZn", "space_group": "I-4m2", "property": "orbital make-up of the electronic states", "method": {"name": "r²SCAN, with Löwdin's projections of the states", "program": "our DFT code", "known_error": "In our tests on 61 crystals, our DFT code and VASP agreed within 0.05 eV on a centre and 1 point on a share nine times in ten, but another choice of orbitals often changes a share by 10 to 60% of itself, and typically moves a centre by 0.1 eV, or by 0.3 for an early metal's d and 0.7 for a metal's p."}, "notes": ["Our DFT code projects the states on free atoms' orbitals, made orthogonal by Löwdin's method, and our own script averages over energy, so counts and shares are approximate.", "A shell's centre is the mean energy of the middle 80% of its filled states, over all its element's atoms, and its marks are the means around their 10% and 90% points. Its count includes its share of the bonds, so a formally empty shell has one too.", "In our tests against measurement (in arXiv:1505.05245 and arXiv:2007.11150), r²SCAN put the d states of Zn and Cd 1.6 to 3.2 eV too high.", "Energies are from the Fermi level, and states are counted down to −12 eV, or −17 for Nb 4d and Zn 3d. A shell may have gaps between its marks, so its centre is a mean and needn't be a level. Weight in a distant band can pull a mark far out, and the centre too.", "Densities of states are of both spins, and are converged to about 5%, except beside narrow peaks and in dips. Those at the Fermi level are averaged over about 0.1 eV, so beside a steep edge they take in its tail.", "The rest of the states lies in shells that aren't named, such as most elements' outer s, or in no orbital, as between the atoms. Most metals' empty p shells aren't projected on, so their neighbours' counts and shares take in part of that weight.", "These states are calculated without spin–orbit coupling, which would split Ir 5d."], "structure": {"cell": {"a": 4.081, "c": 7.064}, "sites": [["Nb", "2a", 0, 0, 0], ["Rh", "2c", 0, 0.5, 0.25], ["Ir", "2d", 0, 0.5, 0.75], ["Zn", "2b", 0, 0, 0.5]], "relaxed_in": "r²SCAN", "starting_structure": "a calculated one from the Alexandria database"}, "values": {"filled_shells": {"Nb 4d": {"electrons_per_atom": 4.2, "centre_eV": -3.39, "lower_mark_eV": -6.1, "upper_mark_eV": -1.0}, "Rh 4d": {"electrons_per_atom": 8.4, "centre_eV": -2.99, "lower_mark_eV": -5.2, "upper_mark_eV": -1.3}, "Ir 5d": {"electrons_per_atom": 8.1, "centre_eV": -3.23, "lower_mark_eV": -5.4, "upper_mark_eV": -1.3}, "Zn 3d": {"electrons_per_atom": 9.9, "centre_eV": -7.43, "lower_mark_eV": -7.6, "upper_mark_eV": -6.6}}, "states_at_the_fermi_level_per_eV_per_atom": 0.32, "mean_states_per_eV_per_atom_in_ranges_from_the_fermi_level": {"−1.5 to 0 eV": 0.61, "−0.3 to 0 eV": 0.32, "0 to 0.3 eV": 0.35, "0 to 1.5 eV": 0.58}, "shares_at_the_fermi_level_percent": {"Nb 4d": 37, "Rh 4d": 22, "Ir 5d": 20, "Zn 3d": 1, "the rest": 20}, "states_at_the_fermi_level_per_eV_per_atom_of_its_element": {"Nb 4d": 0.47, "Rh 4d": 0.29, "Ir 5d": 0.25, "Zn 3d": 0.01}}, "ground_state": {"method": "r²SCAN", "program": "our DFT code", "energy_above_hull_meV_per_atom": 0, "magnetic_order": "none"}, "notes_on_the_results": {"notes": ["Within 1.5 eV of the Fermi level the density of states, per eV and atom and averaged over about 0.1 eV, is highest (1.33) at −1.45 eV. Within 1.5 eV of the Fermi level it is lowest (0.26) at +0.60 eV."]}, "run_times": {"this_property": ["Our DFT code, r²SCAN single point with density of states (4 atoms, 10×10×10 k-mesh, 19×19×19 k-mesh for the density of states): 48 s on 4 vCPUs (AMD EPYC)."]}}